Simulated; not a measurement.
{"formula": "CoCr2Ti3(PO4)6", "space_group": "P1", "property": "refractive index and optical absorption", "method": {"name": "r²SCAN+U by independent particles, moved to HSE06's gap, without excitons, local fields, phonons or spin–orbit coupling", "program": "dft", "known_error": "We have no test on magnets, and in our tests on 54 other crystals with direct gaps over 1.2 eV, it missed the refractive index measured below the gap by 3% on average."}, "notes": ["The onsets share the error of HSE06's gap. In our tests on 44 magnetic insulators of 3d metals, HSE06 missed the measured gap, mostly an edge of absorption, by 0.7 eV on average, and was usually too wide.", "The remaining notes are on the crystal's structure and ground state.", "In our tests on oxides, the gap in r²SCAN with a U missed measured ones by 0.5 eV on average, and was about as often too wide as too narrow.", "r²SCAN+U can choose the wrong magnetic order, or give one to a crystal that really has none.", "With a U, an order of the d orbitals can distort a crystal far more than it really does."], "caution": "Some of these results are doubtful; see the notes after them.", "values": {"refractive_index_at_long_wavelengths": 1.85, "electronic_permittivity": 3.44, "refractive_index_at_589_nm": 1.83, "refractive_index_at_589_nm_by_polarisation": {"at 47° from b": 1.7, "at 30° from c": 1.85, "at 55° from b": 1.95}, "birefringence_at_long_wavelengths": 0.075, "birefringence_at_589_nm": 0.254, "abbe_number": null, "onset_of_direct_absorption_at_1_per_μm_eV": 1.89, "onset_above_band_gap_eV": 0.03, "onset_of_direct_absorption_at_10_per_μm_eV": 4.65, "direct_absorption_at_589_nm_per_μm": 3.3, "efficiency_of_an_ideal_solar_cell_0.5_μm_thick_by_direct_absorption_percent": 19.9}, "structure": {"cell": {"a": 8.443, "b": 8.448, "c": 8.578, "alpha": 91.7, "beta": 118.22, "gamma": 119.2}, "sites": [["Co", "1a", 0, 0, 0], ["Cr", "1a", 0.2796, 0.86, 0.1354], ["Cr", "1a", 0.2815, 0.3607, 0.6402], ["Ti", "1a", 0.5753, 0.7194, 0.286], ["Ti", "1a", 0.5804, 0.216, 0.7891], ["Ti", "1a", 0.993, 0.5057, 0.4935], ["P", "1a", 0.0803, 0.4114, 0.1771], ["P", "1a", 0.0811, 0.906, 0.3957], ["P", "1a", 0.4945, 0.813, 0.8916], ["P", "1a", 0.4981, 0.3115, 0.1043], ["P", "1a", 0.7689, 0.6048, 0.6753], ["P", "1a", 0.8038, 0.1118, 0.6053], ["O", "1a", 0.0972, 0.7533, 0.4806], ["O", "1a", 0.1101, 0.2555, 0.1523], ["O", "1a", 0.11, 0.4502, 0.3688], ["O", "1a", 0.115, 0.8999, 0.2376], ["O", "1a", 0.2551, 0.1044, 0.5557], ["O", "1a", 0.2555, 0.6092, 0.1872], ["O", "1a", 0.3009, 0.6163, 0.7283], ["O", "1a", 0.335, 0.1209, 0.1026], ["O", "1a", 0.4627, 0.8123, 0.0563], ["O", "1a", 0.468, 0.2913, 0.9119], ["O", "1a", 0.4783, 0.4776, 0.1446], ["O", "1a", 0.4824, 0.9786, 0.827], ["O", "1a", 0.5896, 0.4448, 0.6965], ["O", "1a", 0.6212, 0.9462, 0.4141], ["O", "1a", 0.6502, 0.6624, 0.5128], ["O", "1a", 0.6804, 0.1757, 0.6477], ["O", "1a", 0.7014, 0.8352, 0.9469], ["O", "1a", 0.728, 0.3704, 0.2571], ["O", "1a", 0.8555, 0.8635, 0.3279], ["O", "1a", 0.8579, 0.3655, 0.0139], ["O", "1a", 0.8637, 0.5192, 0.6151], ["O", "1a", 0.9319, 0.0641, 0.7598], ["O", "1a", 0.9557, 0.7648, 0.8602], ["O", "1a", 0.9659, 0.272, 0.5666]], "relaxed_in": "r²SCAN+U (U = 2.3 eV on Co, 1 eV on Cr and 1.4 eV on Ti)", "starting_structure": "a calculated one from the Materials Project"}, "ground_state": {"method": "r²SCAN+U", "program": "dft", "energy_above_hull_meV_per_atom": 51, "magnetic_order": "ferromagnetic", "kind_of_order_is_decided_in_this_method": false}, "notes_on_the_results": {"notes": ["Every transition is moved up by 1.21 eV, which makes the least direct gap 1.87 eV, as in HSE06. That is also its band gap, to within 0.02 eV.", "The transition across r²SCAN+U's least direct gap, at Γ, is forbidden or nearly so: its Kane energy 2|p|²/m is under 0.01 eV. No transition at that point up to 3.0 eV higher has a mean Kane energy of 1 eV.", "Some polarisation reaches 1 per μm at 1.87 eV, and at 2.01 eV all of them do, a spread of 0.14 eV. The first polarisation lies at 52° from c and the last at 56° from b, 85° apart.", "Up to 9 eV, the mean ε₂, smoothed by 0.1 eV, has peaks of 0.71 at 2.1 eV and 2.7 at 5.6 eV.", "Light of 589 nm lies above the direct gap, so the index there is the real part of a complex one, which we haven't tested and which can change fast with the wavelength. The mean index doesn't rise from 656 nm to 486, where it is 2.05 and 1.87, so it has no Abbe number.", "Sunlight (AM1.5G) offers 18.0 mA/cm² above the band gap of 1.86 eV, of which a film 500 nm thick on a mirror, with no reflection at its front, absorbs 13.9. With only the radiative loss of a perfect absorber with that gap, a film's efficiency would be 19.9%. That is as uncertain as the absorption near the edge.", "The shift exceeds the gap that it corrects, so the strength of the absorption near the edge is uncertain. Where that absorption is strong, the index is uncertain too, even at long wavelengths. In a magnet one shift for all transitions is crude, and those within an ion's own shell, which colour many such crystals, are missing.", "The remaining notes are on the crystal's structure and ground state.", "The crystal's relaxation began in space group R3 with 36 atoms in the primitive cell, and didn't keep that symmetry.", "The lowest calculated mixture of competing phases rests on the fitted energy of Co, with which that metal's compounds are usually off by 0.1 eV for each of its atoms, and seldom by over 0.3. Alloys and other metal-rich compounds of Co are left out in r²SCAN+U, and one of them might lower the mixture.", "The magnetic order is undecided, since the lowest states are too close to rank with confidence."]}, "run_times": {"this_property": ["HSE06 single point with band energies (36 atoms, 3×3×3 k-mesh, bands at 8 k-points, spin-polarised): 2.9 min on 32 vCPUs (AMD EPYC).", "r²SCAN+U single point with independent-particle optics (36 atoms, 120 k-points, 60-point k-mesh for the optics, 262 bands, k·p interpolation between the k-points, spin-polarised): 5.0 min on 16 vCPUs (AMD EPYC).", "r²SCAN+U single point with independent-particle optics (36 atoms, 120 k-points, 1 k-point for the optics, 75 empty bands, spin-polarised): 9.3 min on 16 vCPUs (Intel Xeon).", "Together these used 5.4 vCPU-hours."]}}